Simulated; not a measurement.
{"formula": "Mo2Rh2Pt5", "space_group": "C2/m", "property": "optical response and colour of a metal", "method": {"name": "r²SCAN", "program": "dft", "known_error": "In our tests on 21 metals, its reflectance near 633 nm missed the measured one by 4 percentage points in the median, but by 19 to 28 in copper, TiN and AuAl₂, and in an earlier test by 38 in VN."}, "notes": ["The spectrum is that of independent particles, without local fields or spin–orbit coupling. The free electrons' damping isn't calculated, but taken as 0.1 eV. The transitions between bands are smeared by 0.1 eV, and their lifetimes, which would smooth peaks and dips, are left out.", "A reflectance is a flat surface's at normal incidence, and the colour is that of its mirror reflection in daylight. They and ε are means over polarisations. The film is free-standing and has that mean ε, and the sunlight is AM1.5G. The sphere is far smaller than the wavelength, and a value for a range is a mean over photon energy.", "The lowest plasmon is taken as the first energy at which ε₁ rises through zero with an ε₂ under 2, or under 5 if that zero is sharp."], "structure": {"cell": {"a": 8.741, "b": 3.906, "c": 8.253, "beta": 108.44}, "sites": [["Mo", "4i", 0.0013, 0, 0.666], ["Rh", "4i", 0.3342, 0, 0.7764], ["Pt", "2a", 0, 0, 0], ["Pt", "4i", 0.336, 0, 0.4431], ["Pt", "4i", 0.3398, 0, 0.1164]], "relaxed_in": "r²SCAN", "starting_structure": "a calculated one from the Alexandria database"}, "values": {"unscreened_plasma_energy_of_free_electrons_eV": 3.78, "least_unscreened_plasma_energy_over_polarisations_eV": 3.39, "polarisation_of_plasmon_and_onset": "in the direction in which the crystal conducts best", "lowest_plasmon_eV": null, "interband_onset_eV": null, "reflectance_percent": {"450 nm": 71, "550 nm": 71, "633 nm": 72, "650 nm": 72}, "permittivity_at_633_nm": {"ε1": -14, "ε2": 50}, "interband_ε2": {"0.5 eV": 135, "0.75 eV": 94, "1 eV": 73, "1.25 eV": 62, "1.5 eV": 62, "2 eV": 48, "3 eV": 23, "5 eV": 6.5}, "plasmonic_quality_−ε1/ε2_at_633_nm": 0.27, "colour_CIELAB": {"L*": 88, "a*": 0, "b*": 0, "C*": 0}, "sunlight_absorbed_by_an_opaque_piece_percent": 28, "daylight_through_a_10_nm_film_percent": 8, "width_of_hyperbolic_range_eV": 0.0, "absorption_of_a_small_sphere_in_water_um2_per_um3": {"400 to 700 nm": 7.0, "700 to 1350 nm": 2.3}, "mean_interband_ε2_from_800_to_2500_nm": 80}, "ground_state": {"method": "r²SCAN", "program": "dft", "energy_above_hull_meV_per_atom": 21, "magnetic_order": "none"}, "notes_on_the_results": {"notes": ["The free electrons' plasma energy is 3.78 eV (4.5 at 6° from c, 3.4 along b and 3.4 nearly perpendicular to the bc plane). The plasmon is given for light polarised in the direction in which the crystal conducts best. That polarisation's ε₁ first rises through zero at 8.49 eV, but with an ε₂ of 3.3 that is too damped to count as a plasmon. With such a loss a zero counts only if its width is under a fifth of its energy, and this one's width is 4.93 eV. That polarisation has no plasmon up to 24 eV.", "For light polarised in the direction in which the crystal conducts best, the ε₂ of the transitions between bands is already over 1 at 0.3 eV, the lowest energy that is looked at, so no onset is given.", "The absorption of a small sphere of it in water has no strong, clear peak between 0.5 and 5 eV, but rises to 67 μm² per μm³ by 5 eV. The sphere's plasmon needs ε₁ near −3.5 and a small ε₂.", "From 0.64 eV to 1.72 eV, ε₁ is negative for one polarisation and positive for another. But to count as hyperbolic it has to be larger in size than ε₂ in both, and no such range is 0.05 eV wide. Within that stretch it comes nearest at 1.24 eV, where ε is −10 + 64i at 25° from c and 9.3 + 62i along b."]}, "run_times": {"this_property": ["r²SCAN single point with independent-particle optics (9 atoms, 480 k-points, 240-point k-mesh for the optics, 165 bands, k·p interpolation between the k-points): 3.7 min on 4 vCPUs (AMD EPYC)."]}}